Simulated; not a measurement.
{"formula": "AlSbSe3", "space_group": "Cmc2_1", "property": "large polarons", "method": {"name": "r²SCAN+rVV10, by Fröhlich's model and Feynman's solution of it, from the band masses, the Born charges and the vibrations at Γ, with the response to a field in r²SCAN", "program": "dft", "known_error": "In our tests on six simple semiconductors and halides, the electrons' coupling lay within 20% of the value that follows from measurements in five (listed by Devreese, arXiv:cond-mat/0004497) and was half of it in CuCl (whose measured phonon we took from memory), and holes, edges of d or f bands and compounds of Pb, Bi or Po weren't tested."}, "notes": ["Spin–orbit coupling is left out. Where an edge is made of the levels of Sb or Se, other than s levels, it can change that carrier's mass severalfold, and the other values change with the mass.", "Masses are in electron masses, at the polar phonons' energy from each band edge, and α is the Fröhlich coupling. The model leaves out short-range forces, which can trap a carrier whatever its α.", "Here k is in the reciprocal vectors of the cell that is given.", "The remaining notes are on the crystal's structure and ground state.", "The gap in r²SCAN+rVV10 is typically 20 to 30% too narrow, by our tests.", "With spin–orbit coupling a gap in r²SCAN+rVV10 is usually too narrow, so it needn't be nearer the real one than the gap without."], "caution": "Some of these results are doubtful; see the notes after them.", "values": {"electron_frohlich_coupling": 1.81, "electron_polaron_binding_meV": 41, "electron_polaron_mass_m_e": 1.5, "hole_frohlich_coupling": 1.69, "hole_polaron_binding_meV": 37, "hole_polaron_mass_m_e": 1.3, "mean_longitudinal_polar_phonon_meV": 21}, "structure": {"cell": {"a": 3.969, "b": 21.925, "c": 6.336}, "sites": [["Al", "4a", 0, 0.1111, 0], ["Sb", "4a", 0, 0.3423, 0.0627], ["Se", "4a", 0, 0.0859, 0.3596], ["Se", "4a", 0, 0.2091, 0.8424], ["Se", "4a", 0, 0.4365, 0.3355]], "relaxed_in": "r²SCAN+rVV10", "starting_structure": "a calculated one from the Alexandria database"}, "ground_state": {"method": "r²SCAN+rVV10", "program": "dft", "energy_above_hull_meV_per_atom": 32, "magnetic_order": "none"}, "notes_on_the_results": {"notes": ["ε∞ is 8.30 and ε₀ is 21.2, and 1/ε∞ − 1/ε₀, as a mean over directions, is 0.0667. The longitudinal polar modes that screen most lie between 11 and 51 meV. One mean stands for them only roughly.", "Electrons, at Γ: the conductivity mass is 0.95, and α uses ⟨√m⟩² = 1.1. Summed over the polar modes, α is 1.81, and with a mean phonon of 22 meV the length √(ħ/2mω) is 12.5 Å. The polaron is bound by 40.8 meV, and its mass is 1.5. With the band's anisotropy, the coupling is taken to add to the polaron's mass as α = 2.26 would in a round band. By direction and band, the masses run from about 0.52 to 4.5 or more, so one mass stands for them only roughly.", "Holes, at a point near k = (0.17, 1, 0): the conductivity mass is 0.76, and α uses ⟨√m⟩² = 1.1. Summed over the polar modes, α is 1.69, and with a mean phonon of 21 meV the length √(ħ/2mω) is 13.0 Å. The polaron is bound by 37.1 meV, and its mass is 1.3. With the band's anisotropy, the coupling is taken to add to the polaron's mass as α = 2.66 would in a round band. By direction and band, the masses run from about 0.31 to 4.0 or more, so one mass stands for them only roughly.", "The lowest vibration at Γ, at 18 cm⁻¹, is too near zero to tell whether the crystal would distort.", "In this method a strain lowers the structure's energy, so it is mechanically unstable, and these values are for it undistorted."]}, "run_times": {"this_property": ["r²SCAN+rVV10 finite-difference Γ-point phonons with their ground state (10 atoms, 60 k-points): 80 s on 16 vCPUs (Intel Xeon).", "r²SCAN DFPT permittivity and Born charges with their ground state (10 atoms, 60 k-points, further k-points of its own for the field's response): 74 s on 4 vCPUs (AMD EPYC 9R45).", "r²SCAN+rVV10 single point with band energies, 3 runs (10 atoms, 36 k-points): from 18 s (bands at 17 k-points) to 34 s (bands at 56 k-points) on 4 vCPUs (Intel Xeon), summing to 77 s.", "Together these used 31 vCPU-minutes."]}}